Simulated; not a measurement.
{"formula": "Ce2EuS2F4", "space_group": "I4/mmm", "property": "optical response and colour of a metal", "method": {"name": "r²SCAN", "program": "dft", "known_error": "In our tests on 21 metals, its reflectance near 633 nm missed the measured one by 4 percentage points in the median, but by 19 to 28 in copper, TiN and AuAl₂, and in an earlier test by 38 in VN."}, "notes": ["The spectrum is that of independent particles, without local fields or spin–orbit coupling. The free electrons' damping isn't calculated, but taken as 0.1 eV. The transitions between bands are smeared by 0.1 eV, and their lifetimes, which would smooth peaks and dips, are left out.", "A reflectance is a flat surface's at normal incidence, and the colour is that of its mirror reflection in daylight. They and ε are means over polarisations. The film is free-standing and has that mean ε, and the sunlight is AM1.5G. The sphere is far smaller than the wavelength, and a value for a range is a mean over photon energy.", "The lowest plasmon is taken as the first energy at which ε₁ rises through zero with an ε₂ under 2, or under 5 if that zero is sharp. The strongest peak of energy loss can lie far higher.", "The remaining notes are on the crystal's structure and ground state.", "r²SCAN leaves the 4f electron of trivalent Ce at the Fermi level, which can make an insulator a metal. A partly filled 4f shell has several states in r²SCAN, and a calculation can end in one that is up to 0.1 eV per atom above the lowest. r²SCAN can make the volume of a compound of divalent Eu 5% too small.", "r²SCAN can give a metal moments that are too large, or that the real one lacks, and can choose the wrong order."], "caution": "The crystal's structure or ground state is in some doubt; see the notes after the results.", "structure": {"cell": {"a": 4.019, "c": 19.703}, "sites": [["Ce", "4e", 0, 0, 0.343], ["Eu", "2a", 0, 0, 0], ["S", "4e", 0, 0, 0.196], ["F", "8g", 0, 0.5, 0.0716]], "relaxed_in": "r²SCAN", "starting_structure": "a calculated one, made by putting other elements into a structure from the Materials Project or the Crystallography Open Database and relaxing it with the learned potential PET-OMat"}, "values": {"unscreened_plasma_energy_of_free_electrons_eV": 0.77, "polarisation_of_plasmon_and_onset": "across c", "lowest_plasmon_eV": 0.72, "interband_onset_eV": null, "width_of_clear_window_above_plasmon_eV": 0.0, "reflectance_percent": {"450 nm": 18, "550 nm": 15, "633 nm": 13, "650 nm": 13}, "permittivity_at_633_nm": {"ε1": 4.6, "ε2": 0.21}, "interband_ε2": {"0.5 eV": 7.6, "0.75 eV": 1.7, "1 eV": 0.92, "1.25 eV": 0.98, "1.5 eV": 0.9, "2 eV": 0.18, "3 eV": 1.5, "5 eV": 2.7}, "colour_CIELAB": {"L*": 45, "a*": -1, "b*": -6, "C*": 6}, "sunlight_absorbed_by_an_opaque_piece_percent": 86, "daylight_through_a_10_nm_film_percent": 92, "width_of_hyperbolic_range_eV": null, "absorption_of_a_small_sphere_in_water_um2_per_um3": {"400 to 700 nm": 1.8, "700 to 1350 nm": 2.2}, "mean_interband_ε2_from_800_to_2500_nm": 1.8}, "ground_state": {"method": "r²SCAN", "program": "dft", "energy_above_hull_meV_per_atom": 17, "magnetic_order": "ferromagnetic", "kind_of_order_is_decided_in_this_method": false}, "notes_on_the_results": {"notes": ["The free electrons' plasma energy is 0.77 eV (0.9 across c and 0.2 along c). The plasmon is given for light polarised across c, where the crystal conducts best. That polarisation's ε₁ first rises through zero at 0.30 eV, but with an ε₂ of 9.1 that is too damped to count as a plasmon. The lowest zero that is sharp, or has little loss, is the plasmon at 0.72 eV. By axis, the lowest plasmons are: 0.72 eV (a zero at 0.30 eV is too damped) across c and none under 8 eV along c.", "Up to 8 eV, the mean ε₂ of the transitions between bands has local peaks of 3.2 at 3.9 eV and 6.9 at 6.6 eV. For light polarised across c, the ε₂ of the transitions between bands is already over 1 at 0.3 eV, the lowest energy that is looked at, so no onset is given. But it falls under 1 higher up. Counting only energies below 5 eV, it stays there longest from 1.57 eV, and that stretch ends at 2.84 eV. It is over 1 at the plasmon, so no clear window, in which it would stay under 1, opens there.", "Between 0.5 and 5 eV, a small sphere of it in water absorbs with its most prominent peak at 0.68 eV, where its cross-section for each volume is 10 μm² per μm³ and ε is −2.5 + 3.5i for the polarisation that absorbs most. By 5 eV that cross-section has risen further, to 16. The sphere's plasmon needs ε₁ near −3.5 and a small ε₂.", "From 0.52 eV to 0.76 eV, ε₁ is negative for one polarisation and positive for another, and that is the widest of several such stretches. But to count as hyperbolic it has to be larger in size than ε₂ in both, and no such range is 0.05 eV wide. Within that stretch it comes nearest at 0.68 eV, where ε is −0.96 + 2.8i across c and 3.6 + 2.7i along c.", "These are the figures of the magnetic order that is given, and can change much with that order. The plasma energy and colour can be far off if the moments are false. Correlation, which makes the electrons of a narrow f band heavier, is left out, so the real plasma energies are probably lower. Its magnetic order, with its orbitals, has less symmetry than the structure, and so adds to any difference between polarisations. Domains, or warmth, would average that part out. r²SCAN misplaces the f levels of Ce and Eu, so the transitions from or to them are unreliable.", "The order of its spins splits polarisations that the structure makes alike, so its contrast between polarisations and any hyperbolic range may owe something to that order, and aren't given as values.", "The remaining notes are on the crystal's structure and ground state.", "The magnetic order is undecided, since the lowest states are too close to rank with confidence.", "A distortion to a lower symmetry strains the crystal by up to 0.2%, which is averaged out in the structure that is given.", "r²SCAN puts europium's filled 4f states too high, which often closes a gap, and then makes its magnetic order unreliable. In that functional the crystal's electrons nearly fill whole bands, so the real one may well be a semiconductor."]}, "run_times": {"this_property": ["r²SCAN single point with independent-particle optics (9 atoms, 576 k-points, 84 empty bands, k·p interpolation between the k-points, spin-polarised): 15 min on 16 vCPUs (AMD EPYC)."]}}